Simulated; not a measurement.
{"material": "amorphous Ga₀.₉Al₀.₁O₁.₅ on GaN", "family": "amorphous insulators on GaN and silicon carbide", "design": {"channel": "GaN", "host": "Ga", "guest": "Al", "share": 0.1, "nitrogen": 0}, "what": "band alignment of amorphous Ga₀.₉Al₀.₁O₁.₅ on GaN(0001)", "method": "The line-up is the mean of 10 stacks in r²SCAN, and the insulator's edges are the median of 6 vibrating cells in dielectric-dependent PBE0. All were quenched with the learned potential PET-MAD. The channel's edges are HSE06's, with spin–orbit coupling. The code is our DFT code, but for the channel's lattice and spin–orbit shift and the permittivity, which are VASP's. The interfaces are abrupt, with no interlayer. A stack has a gap if r²SCAN gives it over 0.3 eV at its one k-point. The others are averaged in, and the barriers are unsound if they are the majority. The optical permittivity is from r²SCAN in VASP.", "check_against_measurements": {"summary": "Barriers for holes were compared with 18 photoemission values from three groups, mostly of simple oxides on GaN. A change of insulator within one group's values was 0.63 eV off, against 1.03 eV for predicting no change, but among the metal oxides alone it was hardly better than predicting no change. Barriers for electrons failed the same check (1.6 eV off, no better than no change), and oxynitrides, the interface's own dipole and the other properties are unchecked.", "properties": {"barrier for holes": {"bar": "missed, with an error in a change of 0.63 eV, where 0.5 was allowed and predicting no change gives 1.03", "least_change_taken_as_resolved": "0.65 eV"}}, "failed": {"barrier for electrons": "an error in a change of 1.63 eV, against a bar of 0.50 and 1.60 for predicting no change"}}, "known_limit": "Against 12 measured cases on GaN and SiC, ten of this method's conduction edges were within about 0.8 eV, as often high as low. MgO's was about 3 eV too low, and that of an oxide of Al and Ti 1.5 eV too high. So a change in the barrier for electrons between insulators was no better than predicting none.", "caveats": ["By our own rule, a cell is partly crystallised if its cations' strongest Bragg peak is over half a perfect crystal's. Glassy ones have 0.15 to 0.4 of it, and some lie between.", "The hybrid's gaps of these glasses can miss those of real films by about 2 eV either way. Silica's is 9.9 eV against a measured 8.9 (Afanas'ev and Stesmans, 2000), and MgO's barriers on GaN are 2.3 eV for holes and 0.1 for electrons, against a measured 1.2 and 2.8 (Supardan and colleagues, 2019)."], "against_photoemission": "This very pair wasn't compared. In the check's Ga₂O₃ on GaN, the insulator's conduction edge over the channel's valence edge is 0.38 eV below one group's measured value, and the barrier for holes is within 0.1 eV of one group's measured value. This design may miss by another amount.", "percent_of_stacks_with_a_gap": 100.0, "channel_gap_ev": 3.154, "values": {"electron_barrier_ev": 0.705, "hole_barrier_ev": 1.072, "insulator_gap_ev": 4.931, "density_g_cm3": 4.741, "optical_permittivity": 3.278}, "standard_errors_of_sampling": {"electron_barrier_ev": 0.118, "hole_barrier_ev": 0.108, "insulator_gap_ev": 0.089, "density_g_cm3": 0.119, "optical_permittivity": 0.068}, "partly_crystallised_but_counted_with_the_rest": {"stacks": "0 of 10", "cells_of_the_glass": "0 of 6"}, "definitions": "The barrier for holes is the channel's valence edge less the insulator's, and that for electrons is the insulator's conduction edge less the channel's. By our own rule, the glass's valence edge passes over one filled level for every 20 anions, which in oxides usually puts it 0.2 to 0.7 eV under the highest, and with nitrogen can put it further. Its conduction edge passes over up to as many empty levels that are spread over fewer than ten atoms.", "run_times": ["r²SCAN and HSE06 on the channel's crystal in our DFT code (4 atoms): 11 s on 16 vCPUs (Intel Xeon).", "melt, quench and vibrations of the glass with PET-MAD, 6 runs (125 atoms): 2,692 to 2,818 s each on 4 vCPUs (AMD EPYC).", "r²SCAN relaxation of the glass in our DFT code, 6 runs (125 atoms): 127 to 565 s each on 16 vCPUs (AMD EPYC, Intel Xeon).", "levels of the glass in our DFT code, once with HSE06 and twice with dielectric-dependent PBE0, 6 runs (125 atoms): 370 to 1,237 s each on 16 vCPUs (AMD EPYC, Intel Xeon).", "melt and quench of the insulator on the channel with PET-MAD, 10 runs (307 atoms): 1,261 to 2,136 s each on 16 vCPUs (AMD EPYC).", "r²SCAN relaxation of the stack in our DFT code, 10 runs (397 atoms): 317 to 622 s each on 16 vCPUs (AMD EPYC, Intel Xeon)."]}